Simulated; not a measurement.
{"formula": "Na2Cu2ZrS4", "space_group": "C2/m", "property": "surface energy and band edges", "of": {"face": "(2 0 -1)", "termination": "Cu, with Na at 0.51 Å beneath it as cut"}, "method": {"name": "r²SCAN on a slab, with HSE06 for the band edges that are marked so", "program": "dft", "known_error": "In our tests on ten faces, ionisation energies were on average 0.4 eV off in HSE06 and 0.8 in r²SCAN, and up to 1.1 and 1.7 too low (MgO), and seven faces' affinities 0.3 and 0.4 eV off on average, and up to 0.9 and 1.2; the surface energy is untested."}, "notes": ["The slab is bare and stoichiometric. A learned potential (PET-OMat) chose its cut and starting positions, from which r²SCAN relaxed it, with its middle held. A reconstruction may have been missed.", "The remaining notes are on the crystal's structure and ground state.", "r²SCAN puts Cu's and Ag's filled d levels too high, so such a compound's gap is typically 0.6 to 1.1 eV too narrow, and can close."], "values": {"surface_energy_J_per_m2": 0.33, "ionisation_energy_eV": 3.98, "electron_affinity_eV": 3.88, "ionisation_energy_hse06_eV": 4.45, "electron_affinity_hse06_eV": 3.72, "gap_at_face_eV": 0.11, "tensile_surface_stress_averaged_over_directions_N_per_m": 0.0, "outer_atoms_move_out_from_slab_middle_A": {"Cu": -0.39}}, "structure": {"cell": {"a": 13.676, "b": 3.728, "c": 7.068, "beta": 112.45}, "sites": [["Na", "4i", 0.138, 0, 0.5591], ["Cu", "4i", 0.32, 0, 0.0116], ["Zr", "2a", 0, 0, 0], ["S", "4i", 0.2045, 0, 0.2008], ["S", "4i", 0.4891, 0, 0.2469]], "relaxed_in": "r²SCAN", "starting_structure": "a calculated one from the Materials Project", "slab": {"atoms": 36, "thickness_A": 23.1, "surface_cell": {"a": 3.73, "b": 7.95, "gamma": 76.4}}}, "ground_state": {"method": "r²SCAN", "program": "dft", "energy_above_hull_meV_per_atom": 1, "magnetic_order": "none"}, "notes_on_the_results": {"notes": ["The cut breaks 13.9 Na–S (3.19 Å) and 6.9 Cu–S (2.43 Å) bonds per nm², besides 6.9 Cu–Cu (2.63 Å) contacts, for the two new faces together."]}, "run_times": {"this_property": ["The learned potential PET-OMat, first guess at the structure, which DFT may not use (9 atoms): 6 s on 4 vCPUs (AMD EPYC).", "The learned potential PET-OMat, screening and relaxations of candidate slabs, 3 runs (at most 128 atoms): from 28 s (1 face) to 3.9 min (15 faces) on 16 vCPUs, summing to 4.9 min.", "r²SCAN relaxation in a fixed cell, 6 runs (cell with vacuum): from 13 s (18 atoms, 36 k-points, 4 steps) to 65 s (54 atoms, 8 k-points, 11 steps) on 16 vCPUs (AMD EPYC), summing to 3.3 min.", "r²SCAN single point, 6 runs (cell with vacuum): from 19 s (27 atoms, 32 k-points) to 87 s (81 atoms, 12 k-points) on 16 vCPUs (AMD EPYC), summing to 3.4 min.", "r²SCAN single point, 6 runs: from 46 s (9 atoms, 192 k-points) to 1.8 min (18 atoms, 32 k-points, cell with vacuum) on 4 vCPUs (Intel Xeon), summing to 7.0 min.", "r²SCAN single point with band energies, 3 runs (cell with vacuum): from 27 s (27 atoms, 32 k-points, bands at 32 k-points) to 83 s (81 atoms, 12 k-points, bands at 17 k-points) on 16 vCPUs (AMD EPYC), summing to 2.5 min.", "r²SCAN single point with band energies, 2 runs (9 atoms, 108 k-points, bands at 1 k-point): 9 to 10 s each on 4 vCPUs (AMD EPYC).", "HSE06 single point with band energies (9 atoms, 108 k-points, bands at 1 k-point): 15 s on 16 vCPUs (AMD EPYC).", "HSE06 single point (9 atoms, 108 k-points): 64 s on 16 vCPUs (AMD EPYC).", "HSE06 single point with band energies (9 atoms, 108 k-points, bands at 5 k-points): 37 s on 16 vCPUs (Intel Xeon).", "HSE06 single point, 3 runs (cell with vacuum): from 49 s (27 atoms, 15 k-points) to 2.7 min (54 atoms, 6 k-points) on 16 vCPUs (AMD EPYC), summing to 4.3 min.", "Together these used 5.9 vCPU-hours.", "These runs were for 3 cuts of its faces together."]}}